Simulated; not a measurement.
{"formula": "Li6NBr3", "space_group": "Fm-3m", "property": "refractive index and optical absorption", "method": {"name": "r²SCAN by independent particles, moved to HSE06's gap, without excitons, local fields, phonons or spin–orbit coupling", "program": "dft", "known_error": "In our tests on 54 crystals with direct gaps over 1.2 eV, it missed the refractive index measured below the gap by 3% on average, while Abbe numbers were about a quarter too high, and absorption near the edge was often only half the measured."}, "notes": ["The onsets share the error of HSE06's gap. In our tests on 150 semiconductors to which it gave 1 to 4 eV, HSE06 missed the measured gap by 0.3 eV on average, and was up to about 1 eV too narrow in ionic ones.", "The remaining notes are on the crystal's structure and ground state.", "A real form can lie above another if it is made at high pressure or temperature. DFT can also misrank two forms, as r²SCAN puts rutile above anatase, and hcp Co above bcc.", "The gap in r²SCAN is typically 20 to 30% too narrow, by our tests."], "values": {"refractive_index_at_long_wavelengths": 1.86, "electronic_permittivity": 3.45, "refractive_index_at_589_nm": 1.92, "abbe_number": 18, "onset_of_direct_absorption_at_1_per_μm_eV": 3.53, "onset_above_band_gap_eV": 0.15, "onset_of_direct_absorption_at_10_per_μm_eV": 4.11, "direct_absorption_at_589_nm_per_μm": 0, "efficiency_of_an_ideal_solar_cell_0.5_μm_thick_by_direct_absorption_percent": 1.1}, "structure": {"cell": {"a": 8.961}, "sites": [["Li", "24e", 0.2112, 0, 0], ["N", "4a", 0, 0, 0], ["Br", "4b", 0.5, 0.5, 0.5], ["Br", "8c", 0.25, 0.25, 0.25]], "relaxed_in": "r²SCAN", "starting_structure": "a calculated one from the Materials Project"}, "ground_state": {"method": "r²SCAN", "program": "dft", "energy_above_hull_meV_per_atom": 60, "magnetic_order": "none"}, "notes_on_the_results": {"notes": ["Every transition is moved up by 0.58 eV, which makes the least direct gap 3.51 eV, as in HSE06. The band gap in HSE06 is 3.38 eV, and without phonons nothing is absorbed between the two.", "The transition across r²SCAN's least direct gap, at Γ, is allowed: its Kane energy 2|p|²/m is 2.84 eV, as a mean over polarisations. That is summed over the 3 transitions within about 0.03 eV of the lowest.", "Up to 11 eV, the mean ε₂, smoothed by 0.1 eV, has peaks of 2.4 at 4.7 eV, 4.7 at 7.4 eV and 5.2 at 9.7 eV.", "The remaining notes are on the crystal's structure and ground state.", "Another structure of this formula, one from the Materials Project in space group Ibca, lies 52 meV per atom below the crystal."]}, "run_times": {"this_property": ["HSE06 single point with band energies (10 atoms, 4×4×4 k-mesh, bands at 1 k-point): 8 s on 16 vCPUs (AMD EPYC).", "r²SCAN single point with independent-particle optics (10 atoms, 5×5×5 k-mesh, 59 bands, k·p interpolation between the k-points): 14 s on 4 vCPUs (AMD EPYC).", "r²SCAN single point with independent-particle optics (10 atoms, 5×5×5 k-mesh, 1 k-point for the optics, 18 empty bands): 4 s on 4 vCPUs (AMD EPYC).", "Together these used 3.3 vCPU-minutes."]}}